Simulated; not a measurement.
{"title": "Selective deposition: binding and first reactions of MoCp₂H₂ [bis(cyclopentadienyl)dihydridomolybdenum] on bare Cu(111)", "notation": "A star marks what is bound to the surface. Cp is cyclopentadienyl.", "series": [{"series": "Selective deposition: MoCp₂H₂ [bis(cyclopentadienyl)dihydridomolybdenum] on each surface", "what_changes": "the surface"}, {"series": "Selective deposition: each precursor on bare Cu(111)", "what_changes": "the precursor"}], "method": {"slab": "The slab was cut from the bulk crystal, with 4 atomic layers. The lowest 2 are held at the bulk's places. For this record DFT relaxed all but the 32 held atoms of the slab's 64 (Cu₆₄), in a periodic cell of 10.07 by 10.07 Å at 120° (0.88 nm²) that is 27.5 Å high.", "dft": "Plane-wave PAW DFT, with a cutoff of 510 eV (around which the plane waves fade out), a 4×4 mesh of k-points shifted from Γ by 0.5 and 0.5 of a step, Gaussian smearing of 0.2 eV and a dipole correction. Each gas is one molecule in a box, at the same cutoff. Structures were converged on r²SCAN+rVV10's own forces, to 0.03 eV/Å unless a doubt says otherwise, by our optimiser, in which a learned potential only chooses the next point. Each energy is then a single point with a search for lower electronic states, magnetic ones included. The values in optB88-vdW, rev-vdW-DF2 and RPBE are such single points on r²SCAN+rVV10's structures, and not those methods' own minima or saddles. RPBE has no dispersion term, so can put a state that dispersion binds, as it does a large adsorbed molecule, far too high.", "search_for_poses": "Poses of the whole molecule were proposed by the learned potential PET-MAD-S 1.6.0 and another learned potential, from 240 starts and by brief heating. DFT relaxed 7 of the lowest. The bound state is the lowest that stayed whole, of those and of the reactions' own starts, and a lower one may exist.", "search_for_reactions": "The sorts of reaction were chosen by rule, from the molecule's groups and the face's sites. Each was searched with the potential PET-MAD (PET-MAD-S 1.6, learned from r²SCAN without spin), with D3(BJ) added, from many docked starts at a few sites of each kind and from the lowest poses, by climbing from half-made bonds and by driving them. DFT followed the likeliest paths of the likeliest sorts, going by their tops and by how firmly their products are held. A product is its own path's, and a lower one may lie at another site. A saddle has a negative curvature in DFT, and was followed down on both sides. No barrier was searched for between the gas, the bound state and a path's own start. A lower path, or another reaction altogether, may exist.", "warnings": "The optimiser's points go through the program's interface for dynamics, which can warn of a trajectory's energy whenever the search jumps to an unrelated structure. A real change of electronic state at a given structure shows against its single point, and is then listed as a doubt.", "states": "All of these are r²SCAN+rVV10's, unless a key names another method. An atom's number is its place in the cell, and a bonded neighbour is any atom within about 1.3 times the sum of the covalent radii, which at a saddle can be a mere contact. Energies count from the surface before the step, with any arriving gas far away. An imaginary wavenumber is from DFT's curvature along a direction that the optimiser's model gave, so its size is a lower limit. Where a molecule has no bound empty level, its LUMO is a state of its box. A d band's centre is taken from 10 eV below the Fermi level to 5 eV above. The dipole is the whole cell's, and is positive where its positive end is on top. Lists of vibrations hold the other atoms still, and so can give a smaller imaginary one. Positions are those of the molecule and the atoms that hold it, with the vacuum along +z."}, "known_errors": ["This method's transition states missed our check against measurements: r²SCAN+rVV10 put 18 of 19, mostly of small molecules on silicon and metals, lower against the gas than experiments do, and was off by 0.38 eV on average (76% of their mean size, or 3.7 decades in a rate at 250 °C), and rev-vdW-DF2 by 0.30 eV (59%). A second check judged r²SCAN+rVV10's mean errors by pass marks that we fixed beforehand. Its measurements are mostly of small molecules, and its desorptions mostly of weakly bound ones, near 200 K. The 55 free-energy barriers to desorption from metals were 22% off, mostly too high, which passes, but is no better than guessing one value for all (rev-vdW-DF2 was 30% off, mostly too low, and misses). Without Au and Ag r²SCAN+rVV10's error is 32%, which would miss. The 31 on bare oxides and graphite were 18% off, which passes (rev-vdW-DF2 was 29% off, and misses). The 20 prefactors of desorption were 1.5 decades off, mostly too high, which only just passes, but is no better than guessing one value for all. The 16 free-energy barriers to a first reaction on metals were 26% off, mostly too low, which misses (rev-vdW-DF2 was 26% off, mostly too low, and misses). The 14 free-energy barriers to a layer's decomposition on metals were 51% off, mostly too high, which misses, and is no better than guessing one value for all (rev-vdW-DF2 was 50% off, and misses). The worst was four times too high, in a perfect layer that left its fragments no free site, and 3 more layers gave no value. The 10 chances that a precursor reacts at a collision were 4.2 decades off, too high in 8, which misses, and is no better than guessing one value for all (rev-vdW-DF2 was 4.0 decades off, too high in 8, and misses). About half of those references are our estimates from the dose that saturates a face, whereas the calculation is for its best site. The 12 chances that H₂ or CH₄ reacts at a collision with a metal were 1.6 decades off, too high in 12, which passes (rev-vdW-DF2 was 1.0 decades off, too high in 10, and passes). The 43 full layers' densities were 27% off, which misses. On metals the outcome was right for 42 of 43 molecules that react on heating, and 18 of 27 that leave whole, which misses. Another 5 of its slowest cases hadn't ended. No rate was checked for a precursor of Mo, Ru or Hf, on a native oxide, or for any precursor on a layer.", "In r²SCAN+rVV10, 39 bound states moved by 0.02 eV on average (1% of the binding), and by 0.2 eV at most. The tops of 34 fastest reactions moved by 0.11 eV (11% of the barrier): four were lower by 0.1 to 0.5 eV, and three were higher, the worst by 0.8 and 1.2 eV. Once a slower reaction's top fell by 0.5 eV, which made it the fastest. Both searches share their potentials and their rules for sites, so they can miss the same path.", "Outside the rates, energies are electronic ones, extrapolated to no smearing, with no zero-point, thermal or entropy terms and no spin–orbit coupling. They hold for this slab and coverage, and the slab's size wasn't varied for this case.", "The face is one ideal slab, without steps, defects or impurities other than any that its description names, and it carries one such molecule in each cell.", "These are calculated steps on ideal slabs, and no forecast of whether or where a film grows, even where the methods agree. A rule that we built on such steps called 22 of 50 published cases of selective deposition rightly (44%), where always saying “no selectivity” gets 25."], "binding": {"value": {"quantity": "adsorption energy, which is negative where it binds. With its sign turned it's the barrier to desorption, if none lies in the way of adsorption", "eV": {"r²SCAN+rVV10": -1.43, "optB88-vdW": -1.22, "rev-vdW-DF2": -1.09, "RPBE": 0.38}, "agreement": "The slab's 3 methods with dispersion agree on the sign, and span 0.34 eV, or 24% of r²SCAN+rVV10's value. RPBE, without dispersion, has the opposite sign to r²SCAN+rVV10."}, "relaxed_poses_above_the_lowest_in_r²SCAN+rVV10_eV": "0.00, 0.00, 0.00, 0.01, 0.01, 0.01, 0.71. These are the relaxations' own energies, before any search for a lower magnetic state.", "held_by": "no bond or hydrogen bond, going by distances", "shortest_distances_Å": {"its H to the face's Cu": 1.77}, "its_most_stretched_bond": "Mo–H, by 6%", "states": {"the surface alone": {"bonded_neighbours_Å": {"Cu49": "9 Cu at 2.50 to 2.52", "Cu54": "9 Cu at 2.50 to 2.52"}, "bader_charges_e": {"Cu49": -0.03, "Cu54": -0.03}, "work_function_eV": 4.93, "d_band_centres_from_the_fermi_level_eV": {"Cu49": -2.64, "Cu54": -2.64}, "dipole_e_Å": 0.0}, "the free molecule": {"bonded_neighbours_Å": {"Mo65": "H86 1.68, H87 1.68, 10 C at 2.23 to 2.34", "H86": "Mo65 1.68", "H87": "Mo65 1.68"}, "bader_charges_e": {"Mo65": 1.34, "H86": -0.27, "H87": -0.27}, "homo_lumo_gap_eV": {"r²SCAN+rVV10": 3.4}}, "the bound molecule": {"bonded_neighbours_Å": {"Cu49": "H86 1.78, 9 Cu at 2.52 to 2.64", "Cu54": "H87 1.77, 9 Cu at 2.52 to 2.63", "Mo65": "H86 1.78, H87 1.78, 10 C at 2.25 to 2.37", "H86": "Cu49 1.78, Mo65 1.78", "H87": "Cu54 1.77, Mo65 1.78"}, "bader_charges_e": {"Cu49": 0.07, "Cu54": 0.08, "Mo65": 1.38, "H86": -0.31, "H87": -0.31, "sum over the atoms from the gas": 0.08}, "work_function_eV": 2.77, "dipole_e_Å": 1.06}}, "vibrations": {"method": "r²SCAN+rVV10, harmonic, with imaginary wavenumbers written as negative", "moving_atoms": "C10H12Mo", "zero_point_energy_less_the_reactants_eV": -0.05, "wavenumbers_per_cm": [3255, 3246, 3238, 3237, 3233, 3226, 3151, 3150, 3115, 3109, 1493, 1476, 1449, 1446, 1437, 1436, 1394, 1391, 1376, 1367, 1272, 1270, 1131, 1131, 1074, 1074, 1072, 1063, 1029, 1022, 1005, 1004, 943, 938, 934, 908, 879, 869, 862, 850, 846, 844, 827, 816, 802, 798, 784, 756, 724, 722, 613, 606, 604, 593, 408, 388, 355, 344, 318, 304, 204, 135, 104, 77, 44, 42, 27, 23, 17]}, "positions_Å": "Cu49 0.00 5.82 12.33; Cu54 1.25 8.00 12.33; Mo65 0.63 6.92 15.41; C66 -0.46 8.71 16.31; C67 -1.16 8.41 15.11; C68 -1.72 7.11 15.22; C69 -1.37 6.57 16.48; C70 -0.61 7.57 17.17; H71 0.03 9.64 16.54; H72 -1.24 9.07 14.26; H73 -2.29 6.61 14.44; H74 -1.67 5.61 16.85; H75 -0.26 7.50 18.18; C76 1.73 5.14 16.30; C77 2.43 5.45 15.10; C78 2.98 6.75 15.23; C79 2.63 7.27 16.49; C80 1.87 6.26 17.16; H81 1.25 4.20 16.52; H82 2.53 4.80 14.24; H83 3.55 7.27 14.46; H84 2.92 8.24 16.88; H85 1.52 6.32 18.18; H86 0.12 5.82 14.10; H87 1.14 8.02 14.10"}, "reactions": [{"sort": "scission of its Mo–H bond", "equation": "MoCp₂H₂ → MoH(C₅H₅)₂* + H*", "reacting_bonds": {"where_the_path's_search_began": "with only the ligand brought to a Cu atom bonded to nine Cu", "bonds_to_break": ["Mo65–H87"], "pairs_that_the_search_drew_together": ["H87–Cu52"]}, "outcome": "One saddle was found on the path.", "values": [{"quantity": "barrier, from the bound molecule to the highest saddle", "eV": {"r²SCAN+rVV10": 0.56, "optB88-vdW": 0.66, "rev-vdW-DF2": 0.6, "RPBE": 0.74}, "agreement": "The slab's 3 methods with dispersion span 0.10 eV, or 18% of r²SCAN+rVV10's value."}, {"quantity": "energy of the highest saddle, from the reactants apart", "eV": {"r²SCAN+rVV10": -0.87, "optB88-vdW": -0.56, "rev-vdW-DF2": -0.49, "RPBE": 1.12}, "agreement": "The slab's 3 methods with dispersion agree on the sign, and span 0.38 eV, or 44% of r²SCAN+rVV10's value. RPBE, without dispersion, has the opposite sign to r²SCAN+rVV10."}, {"quantity": "reaction energy with all the products on the surface, from the reactants apart", "eV": {"r²SCAN+rVV10": -1.11, "optB88-vdW": -0.74, "rev-vdW-DF2": -0.66, "RPBE": 0.95}, "agreement": "The slab's 3 methods with dispersion agree on the sign, and span 0.45 eV, or 41% of r²SCAN+rVV10's value. RPBE, without dispersion, has the opposite sign to r²SCAN+rVV10."}], "states": [{"state": "the path's start", "is": "a minimum", "energy_eV": -1.42, "lengths_Å": {"Mo65–H87": 1.78, "H87–Cu52": 1.77}, "bonded_neighbours_Å": {"Cu52": "H87 1.77, 9 Cu at 2.52 to 2.64", "Mo65": "H87 1.78, H86 1.78, 10 C at 2.25 to 2.37", "H87": "Cu52 1.77, Mo65 1.78"}, "bader_charges_e": {"Cu52": 0.08, "Mo65": 1.37, "H87": -0.31, "sum over the atoms from the gas": 0.08}, "work_function_eV": 2.74, "dipole_e_Å": 1.07, "other_bonds_since_the_reactants": "Cu49–H86 formed"}, {"state": "the saddle", "is": "a saddle", "energy_eV": -0.87, "lengths_Å": {"Mo65–H87": 2.65, "H87–Cu52": 1.63}, "imaginary_wavenumber_per_cm": 455, "bonded_neighbours_Å": {"Cu52": "H87 1.63, 9 Cu at 2.49 to 2.62, Mo65 3.09", "Mo65": "H86 1.77, 10 C at 2.26 to 2.39, Cu52 3.09", "H87": "Cu52 1.63, Cu63 1.76"}, "bader_charges_e": {"Cu52": 0.04, "Mo65": 1.28, "H87": -0.26, "sum over the atoms from the gas": -0.03}, "work_function_eV": 2.8, "dipole_e_Å": 1.04, "other_bonds_since_the_reactants": "Cu49–H86 and Cu63–H87 formed"}, {"state": "the path's end", "is": "a minimum", "energy_eV": -1.11, "lengths_Å": {"Mo65–H87": 3.54, "H87–Cu52": 1.75}, "bonded_neighbours_Å": {"Cu52": "H87 1.75, 9 Cu at 2.50 to 2.71, Mo65 3.11", "Mo65": "H86 1.77, 10 C at 2.26 to 2.39, Cu49 2.94, Cu52 3.11", "H87": "Cu51 1.70, Cu63 1.72, Cu52 1.75"}, "bader_charges_e": {"Cu52": 0.06, "Mo65": 1.23, "H87": -0.3, "sum over the atoms from the gas": -0.17}, "work_function_eV": 2.98, "dipole_e_Å": 0.96, "other_bonds_since_the_reactants": "Cu49–Mo65, Cu49–H86, Cu51–H87, Cu52–Mo65 and Cu63–H87 formed"}], "vibrations_at_its_top": {"method": "r²SCAN+rVV10, harmonic, with imaginary wavenumbers written as negative", "moving_atoms": "C10H12Mo", "zero_point_energy_less_the_reactants_eV": -0.13, "wavenumbers_per_cm": [3252, 3242, 3234, 3230, 3227, 3222, 3176, 3120, 3104, 2973, 1511, 1449, 1443, 1432, 1428, 1392, 1390, 1377, 1373, 1269, 1263, 1261, 1133, 1129, 1076, 1070, 1067, 1056, 1035, 1022, 998, 995, 936, 923, 915, 907, 872, 866, 853, 843, 840, 824, 820, 817, 800, 795, 791, 722, 648, 605, 599, 589, 581, 403, 370, 352, 338, 313, 293, 211, 136, 112, 78, 62, 56, 36, 31, 21, -461]}, "positions_Å": {"the saddle": "Cu49 0.00 5.81 12.34; Cu52 1.23 3.62 12.30; Cu63 0.01 1.45 12.21; Mo65 0.43 4.42 15.17; C66 2.32 3.57 16.24; C67 2.80 4.13 15.04; C68 2.48 5.52 15.04; C69 1.82 5.84 16.25; C70 1.74 4.63 17.00; H71 2.40 2.53 16.53; H72 3.31 3.59 14.26; H73 2.73 6.23 14.26; H74 1.52 6.83 16.57; H75 1.35 4.55 18.00; C76 -1.33 4.94 16.55; C77 -1.89 4.85 15.25; C78 -1.71 3.52 14.79; C79 -1.04 2.76 15.78; C80 -0.83 3.64 16.89; H81 -1.31 5.82 17.17; H82 -2.35 5.66 14.70; H83 -2.14 3.10 13.88; H84 -0.82 1.70 15.73; H85 -0.40 3.36 17.83; H86 0.11 5.79 14.10; H87 0.80 2.49 13.40", "the path's end": "Cu49 -0.01 5.82 12.37; Cu51 2.51 1.45 12.18; Cu52 1.22 3.63 12.41; Cu63 0.00 1.43 12.18; Mo65 0.32 4.85 15.12; C66 2.19 4.12 16.32; C67 2.69 4.55 15.08; C68 2.36 5.93 14.95; C69 1.68 6.37 16.12; C70 1.59 5.24 16.98; H71 2.25 3.11 16.71; H72 3.24 3.94 14.38; H73 2.63 6.57 14.12; H74 1.38 7.38 16.34; H75 1.17 5.24 17.96; C76 -1.49 5.22 16.46; C77 -2.03 5.01 15.17; C78 -1.73 3.68 14.76; C79 -0.97 3.05 15.77; C80 -0.86 3.99 16.84; H81 -1.59 6.11 17.05; H82 -2.58 5.74 14.58; H83 -2.15 3.16 13.90; H84 -0.63 2.02 15.76; H85 -0.41 3.78 17.80; H86 -0.10 6.21 14.08; H87 1.27 2.06 13.17"}}, {"sort": "scission of one of its C–H bonds", "equation": "MoCp₂H₂ → C₁₀H₁₁Mo* + H*, by C–H scission", "reacting_bonds": {"where_the_path's_search_began": "at a C bonded to two C, one H and one Mo, over one Cu atom", "bonds_to_break": ["C68–H73"], "pairs_that_the_search_drew_together": ["H73–Cu61", "C68–Cu61"]}, "outcome": "One saddle was found on the path.", "values": [{"quantity": "barrier, from the bound molecule to the highest saddle", "eV": {"r²SCAN+rVV10": 0.7, "optB88-vdW": 0.96, "rev-vdW-DF2": 0.82, "RPBE": 1.14}, "agreement": "The slab's 3 methods with dispersion span 0.26 eV, or 37% of r²SCAN+rVV10's value."}, {"quantity": "energy of the highest saddle, from the reactants apart", "eV": {"r²SCAN+rVV10": -0.73, "optB88-vdW": -0.26, "rev-vdW-DF2": -0.27, "RPBE": 1.52}, "agreement": "The slab's 3 methods with dispersion agree on the sign, and span 0.47 eV, or 64% of r²SCAN+rVV10's value. RPBE, without dispersion, has the opposite sign to r²SCAN+rVV10."}, {"quantity": "reaction energy with all the products on the surface, from the reactants apart", "eV": {"r²SCAN+rVV10": -1.73, "optB88-vdW": -1.09, "rev-vdW-DF2": -1.11, "RPBE": 0.78}, "agreement": "The slab's 3 methods with dispersion agree on the sign, and span 0.64 eV, or 37% of r²SCAN+rVV10's value. RPBE, without dispersion, has the opposite sign to r²SCAN+rVV10."}], "states": [{"state": "the saddle", "is": "a saddle", "energy_eV": -0.73, "lengths_Å": {"C68–H73": 1.53, "H73–Cu61": 1.67, "C68–Cu61": 2.0}, "imaginary_wavenumber_per_cm": 1016, "bonded_neighbours_Å": {"Cu61": "H73 1.67, C68 2.00, 9 Cu at 2.50 to 2.58", "C68": "C69 1.44, C67 1.44, Cu61 2.00, Mo65 2.29", "H73": "Cu61 1.67"}, "bader_charges_e": {"Cu61": 0.18, "C68": -0.32, "H73": -0.06, "sum over the atoms from the gas": -0.15}, "work_function_eV": 2.61, "dipole_e_Å": 1.13, "other_bonds_since_the_reactants": "Cu49–Mo65, Cu49–H86, Cu50–Mo65 and Cu50–H87 formed"}, {"state": "the path's end", "is": "a minimum", "energy_eV": -1.73, "lengths_Å": {"C68–H73": 3.0, "H73–Cu61": 1.75, "C68–Cu61": 2.11}, "bonded_neighbours_Å": {"Cu61": "H73 1.75, C68 2.11, 9 Cu at 2.46 to 2.67", "C68": "C67 1.45, C69 1.46, Cu49 2.04, Cu61 2.11, Mo65 2.32", "H73": "Cu57 1.71, Cu60 1.72, Cu61 1.75"}, "bader_charges_e": {"Cu61": 0.24, "C68": -0.4, "H73": -0.32, "sum over the atoms from the gas": -0.61}, "work_function_eV": 2.69, "dipole_e_Å": 1.09, "other_bonds_since_the_reactants": "Cu49–Mo65, Cu49–C68, Cu53–H86, Cu54–Mo65, Cu54–H87, Cu57–H73 and Cu60–H73 formed"}]}, {"sort": "scission of its Mo–C₅H₅ bond", "equation": "MoCp₂H₂ → MoH₂(C₅H₅)* + C₅H₅*", "reacting_bonds": {"where_the_path's_search_began": "with only the ligand brought to a Cu atom bonded to nine Cu", "bonds_to_break": ["Mo65–C76", "Mo65–C77", "Mo65–C78", "Mo65–C79", "Mo65–C80"], "pairs_that_the_search_drew_together": ["C77–Cu51"]}, "outcome": "Three saddles were found on the path. The product has a lower form, which a learned potential found and DFT relaxed, and the way to it wasn't calculated. The reaction energy is that form's.", "doubts": ["Some of these results are doubtful; see the notes after them."], "values": [{"quantity": "barrier, from the bound molecule to the highest saddle", "eV": {"r²SCAN+rVV10": 0.92, "optB88-vdW": 1.19, "rev-vdW-DF2": 1.09, "RPBE": 1.57}, "agreement": "The slab's 3 methods with dispersion span 0.27 eV, or 29% of r²SCAN+rVV10's value."}, {"quantity": "energy of the highest saddle, from the reactants apart", "eV": {"r²SCAN+rVV10": -0.51, "optB88-vdW": -0.03, "rev-vdW-DF2": 0.0, "RPBE": 1.95}, "agreement": "The slab's 3 methods with dispersion span 0.51 eV, or 100% of r²SCAN+rVV10's value. RPBE, without dispersion, has the opposite sign to r²SCAN+rVV10."}, {"quantity": "reaction energy with all the products on the surface, from the reactants apart", "eV": {"r²SCAN+rVV10": -1.28, "optB88-vdW": -0.73, "rev-vdW-DF2": -0.66, "RPBE": 1.35}, "agreement": "The slab's 3 methods with dispersion agree on the sign, and span 0.62 eV, or 48% of r²SCAN+rVV10's value. RPBE, without dispersion, has the opposite sign to r²SCAN+rVV10."}], "notes": ["Where two minima follow each other on the path, the saddle between them wasn't located. They can differ in conformation or in bonding."], "states": [{"state": "saddle 1", "is": "a saddle", "energy_eV": -0.51, "lengths_Å": {"Mo65–C76": 2.44, "Mo65–C77": 2.93, "Mo65–C78": 3.12, "Mo65–C79": 2.45, "Mo65–C80": 2.19, "C77–Cu51": 3.08}, "imaginary_wavenumber_per_cm": 99, "bonded_neighbours_Å": {"Cu51": "C78 2.17, 9 Cu at 2.47 to 2.65, Mo65 3.05", "Mo65": "H86 1.76, H87 1.76, 8 C at 2.19 to 2.45, Cu55 2.86, Cu56 2.89, Cu51 3.05", "C76": "H81 1.08, C77 1.39, C80 1.44, Mo65 2.44", "C77": "H82 1.09, C76 1.39, C78 1.47", "C78": "H83 1.13, C77 1.47, C79 1.50, Cu51 2.17, Cu63 2.18", "C79": "H84 1.08, C80 1.42, C78 1.50, Mo65 2.45", "C80": "H85 1.08, C79 1.42, C76 1.44, Mo65 2.19"}, "bader_charges_e": {"Cu51": 0.14, "Mo65": 1.27, "C76": -0.14, "C77": -0.08, "C78": -0.24, "C79": -0.18, "C80": -0.18, "sum over the atoms from the gas": -0.26}, "work_function_eV": 2.99, "dipole_e_Å": 0.95, "other_bonds_since_the_reactants": "Cu55–Mo65, Cu55–H87, Cu56–Mo65, Cu56–H86 and Cu63–C78 formed"}, {"state": "the settled product", "bonded_neighbours_Å": {"Cu51": "C76 2.25, 9 Cu at 2.51 to 2.61", "Mo65": "H87 1.74, H86 1.75, C66 2.25, C70 2.26, C67 2.30, C69 2.32, C68 2.35, Cu60 2.36, Cu56 2.69, Cu57 2.71", "C76": "H81 1.08, C77 1.42, C80 1.44, Cu51 2.25", "C77": "H82 1.08, C76 1.42, C78 1.43", "C78": "H83 1.08, C79 1.43, C77 1.43, Cu63 2.17", "C79": "H84 1.08, C80 1.42, C78 1.43", "C80": "H85 1.08, C79 1.42, C76 1.44, Cu62 2.22"}, "bader_charges_e": {"Cu51": 0.12, "Mo65": 1.1, "C76": -0.13, "C77": -0.12, "C78": -0.14, "C79": -0.11, "C80": -0.14}, "work_function_eV": 3.73, "dipole_e_Å": 0.6}], "notes_on_the_results": {"doubts": ["Mo65–C78 parted between the path's start and intermediate 1, where no saddle was located, so the saddles given are those of other parts of the step.", "Intermediate 1 lies 0.81 eV above the path's start. No path up to it was converged, so a higher saddle may lie there."]}}], "rates": {"about": "Rates are by transition-state theory, from each named method's energies on r²SCAN+rVV10's structures, with a value for each temperature. The spread is the range of the methods' logarithms. rev-vdW-DF2 and optB88-vdW are close kin, so their agreement shows little. Gases are ideal, with their translation, rigid rotation, symmetry number and spin. Calculated vibrations are r²SCAN+rVV10's harmonic ones, of the whole molecule and of the surface's light atoms that it engages. A small imaginary one counts as real, and any under 50 cm⁻¹ is raised to that. Estimated vibrations come from a rule of ours, which turns a gas's rigid motions into soft vibrations and is fitted to calculated ones, so their prefactors are only typical ones. On 919 calculated states, most of them outside that fit, it misses the free energy's thermal part by 12% on average (about 13-fold in a rate at 280 °C), and by far more with bulky ligands, so it's shifted to match a like calculated state where there is one. Every site is taken to cover 0.2 nm², to match the calculated one, to ignore its neighbours and to trap each molecule that strikes it while it's empty. Desorption follows from that by detailed balance. “At once” marks a constant over kT/h, about 10¹³ s⁻¹, where this theory fails and no spread is given. A reaction's rate is how fast an unreacted site is converted for good, if that were its only reaction. A product can fall back until its by-product leaves, or until a further step uses it up, which is assumed to take a second. Only the time that a site spends unreacted is counted, so a rate can exceed that step's. An H atom that splits off an arriving molecule on a metal is assumed not to return. The rate includes the wait for a molecule, so it can't exceed the collisions, and methods that all reach that limit may still differ on the barrier. Tunnelling, other conformers and a weakly bound molecule's free gliding are left out, so the spread isn't the whole error. These are single steps on an ideal face, and not rates of growth.", "celsius": [150, 250, 350, 450], "gas_pressure_Pa": 10, "log10_collisions_with_a_site_per_second": [4.2, 4.2, 4.1, 4.1], "the_whole_molecule": {"vibrations": "calculated", "entropy_of_adsorption_J_per_mol_K_at_250_C_and_1_bar": -177, "desorption": {"log10_prefactor_per_second_at_250_C": 17.2, "arrhenius_activation_energy_eV_at_250_C": {"r²SCAN+rVV10": 1.39, "rev-vdW-DF2": 1.05, "optB88-vdW": 1.18}, "log10_rate_constant_per_second": {"r²SCAN+rVV10": [0.7, 3.8, 6.0, 7.5], "rev-vdW-DF2": [4.7, 7.1, 8.7, 9.8], "optB88-vdW": [3.1, 5.8, 7.7, 8.9], "spread": [4.0, 3.3, 2.7, 2.3]}}, "log10_share_of_sites_taken_if_it_did_not_react": {"r²SCAN+rVV10": [0.0, -0.2, -1.8, -3.4], "rev-vdW-DF2": [-0.6, -2.9, -4.5, -5.7], "optB88-vdW": [0.0, -1.7, -3.5, -4.8], "spread": [0.6, 2.7, 2.7, 2.3]}}, "reactions": [{"equation": "MoCp₂H₂ → MoH(C₅H₅)₂* + H*", "note": "By r²SCAN+rVV10 at 150 °C its H could return within a second, so its rate holds only if that H is carried off.", "vibrations": "calculated", "over_its_transition_state_from_the_bound_molecule": {"log10_prefactor_per_second_at_250_C": 13.3, "arrhenius_activation_energy_eV_at_250_C": {"r²SCAN+rVV10": 0.51, "rev-vdW-DF2": 0.56, "optB88-vdW": 0.61}, "log10_rate_constant_per_second": {"r²SCAN+rVV10": [7.2, 8.4, 9.2, 9.7], "rev-vdW-DF2": [6.6, 7.9, 8.8, 9.4], "optB88-vdW": [6.0, 7.4, 8.3, 9.0], "spread": [1.2, 1.0, 0.9, 0.7]}}, "log10_reverse_rate_constant_per_second": {"r²SCAN+rVV10": [10.8, 11.3, 11.6, 11.8], "rev-vdW-DF2": [11.5, 11.9, 12.1, 12.3], "optB88-vdW": [11.5, 11.8, 12.1, 12.3], "spread": [0.7, 0.6, 0.5, 0.5]}, "log10_chance_that_a_colliding_molecule_reacts_before_it_leaves": {"r²SCAN+rVV10": [0.0, 0.0, 0.0, 0.0], "rev-vdW-DF2": [0.0, -0.1, -0.3, -0.6], "optB88-vdW": [0.0, 0.0, -0.1, -0.3], "spread": [0.0, 0.1, 0.3, 0.6]}, "log10_rate_per_site_per_second_if_it_were_the_only_reaction": {"r²SCAN+rVV10": [4.2, 4.2, 4.1, 4.1], "rev-vdW-DF2": [4.2, 4.1, 3.9, 3.5], "optB88-vdW": [4.2, 4.2, 4.1, 3.8], "spread": [0.0, 0.1, 0.2, 0.6]}}, {"equation": "MoCp₂H₂ → C₁₀H₁₁Mo* + H*, by C–H scission", "note": "By r²SCAN+rVV10 at 250 °C its H could return within a second, so its rate holds only if that H is carried off.", "vibrations": "calculated and estimated", "over_its_transition_state_from_the_bound_molecule": {"log10_prefactor_per_second_at_250_C": 12.6, "log10_rate_constant_per_second": {"r²SCAN+rVV10": [5.9, 7.2, 8.1, 8.7], "rev-vdW-DF2": [4.5, 6.0, 7.1, 7.9], "optB88-vdW": [2.9, 4.7, 6.0, 6.9], "spread": [3.0, 2.5, 2.1, 1.8]}}, "log10_rate_per_site_per_second_if_it_were_the_only_reaction": {"r²SCAN+rVV10": [4.2, 4.2, 4.1, 4.1], "rev-vdW-DF2": [3.7, 3.1, 2.5, 2.1], "optB88-vdW": [2.8, 3.0, 2.5, 2.1], "spread": [1.4, 1.2, 1.6, 2.0]}}, {"equation": "MoCp₂H₂ → MoH₂(C₅H₅)* + C₅H₅*", "note": "By r²SCAN+rVV10 at 150 °C its product mostly falls back, so its rate rests on the assumed further step, and would be higher if that is quicker, as when its parts move apart on the metal or one of them desorbs.", "vibrations": "calculated and estimated", "over_its_transition_state_from_the_bound_molecule": {"log10_prefactor_per_second_at_250_C": 13.3, "log10_rate_constant_per_second": {"r²SCAN+rVV10": [2.8, 4.8, 6.2, 7.2], "rev-vdW-DF2": [0.8, 3.2, 4.8, 6.0], "optB88-vdW": [-0.3, 2.3, 4.0, 5.3], "spread": [3.1, 2.5, 2.2, 1.9]}}, "log10_rate_per_site_per_second_if_it_were_the_only_reaction": {"r²SCAN+rVV10": [-1.5, -1.4, -2.9, -4.3], "rev-vdW-DF2": [-5.5, -6.9, -7.9, -8.6], "optB88-vdW": [-5.7, -6.2, -7.4, -8.2], "spread": [4.2, 5.5, 5.0, 4.3]}}]}, "run_times": ["placing of the adsorbate's starts, by geometry alone: 4 s on 4 vCPUs (Intel Xeon).", "relaxations with a learned potential, and not DFT, 2 runs (87 atoms): 1 to 22 s each on one shared H100.", "anneals by molecular dynamics, and relaxations with a learned potential, and not DFT, 4 runs (87 atoms): 45 to 72 s each on one shared H100.", "search for poses with the learned potential PET-MAD-S 1.6.0 and D3 (87 atoms): 966 s on 16 vCPUs (AMD EPYC).", "r²SCAN+rVV10 relaxation, with the learned potential PET-MAD choosing the steps, 11 runs (64 to 87 atoms): 88 to 2,451 s each on 16 vCPUs (AMD EPYC, Intel Xeon).", "r²SCAN+rVV10 single point, with a search for lower electronic states, 17 runs (64 to 87 atoms): 512 to 3,733 s each on 16 vCPUs (AMD EPYC, Intel Xeon).", "r²SCAN+rVV10 relaxation of a molecule in the DFT code, with the learned potential PET-MAD choosing the steps, 2 runs (23 atoms): 229 to 402 s each on 8 vCPUs (AMD EPYC).", "r²SCAN+rVV10 single point of a molecule in the DFT code, with a search for lower electronic states (23 atoms): 94 s on 8 vCPUs (Intel Xeon).", "search for the step's paths with the learned potential PET-MAD and D3(BJ), 3 runs (87 atoms): 2,648 to 2,845 s each on 32 vCPUs (AMD EPYC).", "r²SCAN+rVV10 search for saddles and their ends in the DFT code, with the learned potential PET-MAD choosing the steps, 3 runs (87 atoms): 14,136 to 17,817 s each on 32 vCPUs (AMD EPYC, Intel Xeon).", "a run of the DFT code that needed more memory, 14 runs (87 atoms): 391 to 6,231 s each on 16 vCPUs (AMD EPYC, Intel Xeon).", "r²SCAN+rVV10 single point, with a search for lower electronic states, 2 runs (87 atoms): 487 to 2,343 s each on 32 vCPUs (AMD EPYC, Intel Xeon).", "rev-vdW-DF2 single point of a molecule in the DFT code, with a search for lower electronic states (23 atoms): 65 s on 8 vCPUs (Intel Xeon).", "optB88-vdW single point of a molecule in the DFT code, with a search for lower electronic states (23 atoms): 69 s on 8 vCPUs (Intel Xeon).", "RPBE single point of a molecule in the DFT code, with a search for lower electronic states (23 atoms): 42 s on 8 vCPUs (Intel Xeon).", "rev-vdW-DF2 single point, with a search for lower electronic states, 2 runs (64 to 87 atoms): 217 to 686 s each on 16 vCPUs (AMD EPYC, Intel Xeon).", "optB88-vdW single point, with a search for lower electronic states, 2 runs (64 to 87 atoms): 224 to 820 s each on 16 vCPUs (AMD EPYC, Intel Xeon).", "RPBE single point, with a search for lower electronic states, 2 runs (64 to 87 atoms): 202 to 893 s each on 16 vCPUs (AMD EPYC, Intel Xeon).", "rev-vdW-DF2 single points on 3 structures in the DFT code, with a search for lower electronic states, 2 runs (87 atoms): 1,086 to 1,718 s each on 32 vCPUs (AMD EPYC, Intel Xeon).", "optB88-vdW single points on 3 structures in the DFT code, with a search for lower electronic states, 2 runs (87 atoms): 744 to 2,200 s each on 32 vCPUs (AMD EPYC, Intel Xeon).", "RPBE single points on 3 structures in the DFT code, with a search for lower electronic states, 2 runs (87 atoms): 642 to 1,962 s each on 32 vCPUs (AMD EPYC, Intel Xeon).", "rev-vdW-DF2 single points on 5 structures in the DFT code, with a search for lower electronic states (87 atoms): 2,333 s on 32 vCPUs (Intel Xeon).", "optB88-vdW single points on 5 structures in the DFT code, with a search for lower electronic states (87 atoms): 1,451 s on 32 vCPUs (AMD EPYC).", "RPBE single points on 5 structures in the DFT code, with a search for lower electronic states (87 atoms): 1,559 s on 32 vCPUs (Intel Xeon).", "r²SCAN+rVV10 force constants by finite differences in the DFT code, 20 runs (87 atoms): 1,488 to 9,768 s each on 16 vCPUs (AMD EPYC, Intel Xeon).", "r²SCAN+rVV10 force constants by finite differences in the DFT code (23 atoms): 921 s on 8 vCPUs (AMD EPYC).", "rev-vdW-DF2 single point, with a search for lower electronic states (87 atoms): 236 s on 32 vCPUs (AMD EPYC).", "optB88-vdW single point, with a search for lower electronic states (87 atoms): 226 s on 32 vCPUs (AMD EPYC).", "RPBE single point, with a search for lower electronic states (87 atoms): 264 s on 32 vCPUs (Intel Xeon)."]}